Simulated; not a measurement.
{"material": "amorphous Ba₀.₈La₀.₂O₁.₁ on Si", "family": "amorphous insulators on silicon, germanium and other cubic channels", "design": {"channel": "Si", "host": "Ba", "guest": "La", "share": 0.2, "nitrogen": 0}, "what": "one periodic stack of amorphous Ba₀.₈La₀.₂O₁.₁ and Si(001), with two interfaces", "formula": "Ba40La10O71Si88", "method": "A stack is periodic, with two abrupt interfaces on Si(001), and has no native oxide, interlayer, hydrogen or fixed charge. The insulator has just enough extra anions to take the electrons of the faces' cut bonds. The insulator was melted and quenched between the faces by the learned potential PET-MAD, with every mass set to 25 u, under restraints that keep the channel whole, its back bonds free of anions, the anions apart and the film unpolarised. Then r²SCAN relaxed it for up to about eight steps at one k-point, with the channel's inner planes held, and lined up the two sides by the potentials at their atoms. The insulator's edges are medians over 6 cells of the glass alone, which PET-MAD quenched and r²SCAN relaxed. They are from PBE0 with 1/ε∞ of exact exchange, in one snapshot of PET-MAD's zero-point and 300 K vibrations. The channel's edges are HSE06's at r²SCAN's lattice, with the valence edge raised as spin–orbit coupling raises r²SCAN's. The code is our DFT code, but for the channel's lattice and spin–orbit shift and the glass's ε∞, which are VASP's.", "check_against_measurements": {"summary": "This method failed its check, against internal photoemission from one group on 12 channels and photoemission from seven groups on silicon. Between channels, a change in the insulator's conduction edge over the channel's valence edge was 0.68 eV off (root mean square), where 0.5 was allowed and predicting no change gives 0.70. A change of insulator was 0.69 eV off for electrons, against 0.64, and 0.87 for holes, against 0.92. Without silica, both were about twice as far off as predicting no change. Against internal photoemission, the conduction edges of insulators other than silica lay 0.5 eV too low on silicon, on average, and 0.5 eV too high on germanium. Barriers for holes were 0.7 eV too high on average, and Al₂O₃'s and HfO₂'s on silicon 0.9 to 2.3 eV too high. Nine of the alloy channels weren't compared, SiGe among them. The channel's gap, which the barrier for electrons subtracts, is unchecked, as are the density, the permittivity and the bonds.", "properties": {}}, "caveats": ["The potential feels no long-range field, and it sets where the ions near the interface end up, and so the interface's dipole. Melting eight pairs again in r²SCAN moved their mean barriers by up to 0.7 eV, and the standard errors leave that out.", "A stack has a gap if r²SCAN gives it over 0.3 eV at its one k-point. The others are averaged in, and the mean is unsound if they are the majority.", "By our own rule, a cell is partly crystallised if its cations' strongest Bragg peak is over half a perfect crystal's. Glassy ones have 0.15 to 0.4 of it, and some lie between.", "The hybrid's gaps of these glasses can miss those of real films by about 2 eV either way. Silica's is 9.9 eV against a measured 8.9 (Afanas'ev and Stesmans, 2000)."], "this_stack": {"electron_barrier_ev": 0.828, "hole_barrier_ev": 2.259, "r2scan_gap_at_one_k_point_ev": 1.159}, "mean_of_all_stacks": {"electron_barrier_ev": 1.065, "hole_barrier_ev": 2.023, "percent_with_a_gap": 60.0}, "partly_crystallised": false, "strongest_bragg_peak_of_the_cations": 0.347, "mean_atom_of_the_channel_faces": {"bonds_to_insulator_anions": 2.0, "bonds_to_insulator_cations": 0.0, "bonds_along_the_face": 0.0, "share_with_under_four_bonds": 0.0}, "largest_force_left_ev_angstrom": 0.214, "quench_ps": 14.1, "structure_from_learned_potential": {"lattice_angstrom": [[10.88, 0.0, 0.0], [0.0, 10.88, 0.0], [0.0, 0.0, 38.87]], "sites_fractional": [["Si", 0.9759, 0.9835, 0.3529], ["Si", 0.2705, 0.2751, 0.3494], ["Si", 0.9857, 0.4815, 0.3505], ["Si", 0.2786, 0.7693, 0.3501], ["Si", 0.493, 0.9792, 0.3487], ["Si", 0.7704, 0.2697, 0.3529], ["Si", 0.4808, 0.4831, 0.3494], ["Si", 0.7639, 0.7695, 0.3507], ["Si", 0.126, 0.3765, 0.3145], ["Si", 0.3789, 0.127, 0.3167], ["Si", 0.1251, 0.8773, 0.3183], ["Si", 0.376, 0.6246, 0.314], ["Si", 0.6264, 0.373, 0.3169], ["Si", 0.8759, 0.1277, 0.3167], ["Si", 0.628, 0.8724, 0.3131], ["Si", 0.8762, 0.6261, 0.317], ["Si", 0.0011, 0.249, 0.2802], ["Si", 0.2497, 0.002, 0.2816], ["Si", 0.0025, 0.7509, 0.2814], ["Si", 0.249, 0.5018, 0.2794], ["Si", 0.5027, 0.2495, 0.2806], ["Si", 0.7522, 0.0034, 0.2801], ["Si", 0.5011, 0.7485, 0.2791], ["Si", 0.7498, 0.501, 0.2812], ["Si", 0.125, 0.125, 0.2449], ["Si", 0.375, 0.375, 0.2449], ["Si", 0.125, 0.625, 0.2449], ["Si", 0.375, 0.875, 0.2449], ["Si", 0.625, 0.125, 0.2449], ["Si", 0.875, 0.375, 0.2449], ["Si", 0.625, 0.625, 0.2449], ["Si", 0.875, 0.875, 0.2449], ["Si", 0.0, 0.0, 0.2099], ["Si", 0.25, 0.25, 0.2099], ["Si", 0.0, 0.5, 0.2099], ["Si", 0.25, 0.75, 0.2099], ["Si", 0.5, 0.0, 0.2099], ["Si", 0.75, 0.25, 0.2099], ["Si", 0.5, 0.5, 0.2099], ["Si", 0.75, 0.75, 0.2099], ["Si", 0.125, 0.375, 0.1749], ["Si", 0.375, 0.125, 0.1749], ["Si", 0.125, 0.875, 0.1749], ["Si", 0.375, 0.625, 0.1749], ["Si", 0.625, 0.375, 0.1749], ["Si", 0.875, 0.125, 0.1749], ["Si", 0.625, 0.875, 0.1749], ["Si", 0.875, 0.625, 0.1749], ["Si", 0.0, 0.25, 0.1399], ["Si", 0.25, 0.0, 0.1399], ["Si", 0.0, 0.75, 0.1399], ["Si", 0.25, 0.5, 0.1399], ["Si", 0.5, 0.25, 0.1399], ["Si", 0.75, 0.0, 0.1399], ["Si", 0.5, 0.75, 0.1399], ["Si", 0.75, 0.5, 0.1399], ["Si", 0.125, 0.125, 0.105], ["Si", 0.375, 0.375, 0.105], ["Si", 0.125, 0.625, 0.105], ["Si", 0.375, 0.875, 0.105], ["Si", 0.625, 0.125, 0.105], ["Si", 0.875, 0.375, 0.105], ["Si", 0.625, 0.625, 0.105], ["Si", 0.875, 0.875, 0.105], ["Si", 0.9989, 0.0028, 0.0701], ["Si", 0.2489, 0.253, 0.0698], ["Si", 0.9982, 0.502, 0.069], ["Si", 0.2506, 0.7503, 0.0696], ["Si", 0.4997, 0.0009, 0.0691], ["Si", 0.7479, 0.2528, 0.0688], ["Si", 0.5001, 0.5001, 0.0701], ["Si", 0.7495, 0.7503, 0.0704], ["Si", 0.1284, 0.3827, 0.0339], ["Si", 0.3766, 0.1306, 0.0345], ["Si", 0.127, 0.8789, 0.0355], ["Si", 0.3785, 0.6268, 0.035], ["Si", 0.6248, 0.3809, 0.0333], ["Si", 0.8754, 0.1289, 0.034], ["Si", 0.6253, 0.8731, 0.0348], ["Si", 0.8727, 0.6282, 0.034], ["Si", 0.0239, 0.2373, 0.0002], ["Si", 0.2313, 0.0248, 0.001], ["Si", 0.9844, 0.7732, 0.0012], ["Si", 0.2725, 0.4912, 0.9985], ["Si", 0.4788, 0.2751, 0.9988], ["Si", 0.771, 0.977, 0.001], ["Si", 0.5178, 0.732, 0.999], ["Si", 0.7279, 0.5278, 0.9977], ["Ba", 0.0982, 0.6458, 0.7387], ["Ba", 0.441, 0.348, 0.5977], ["O", 0.4221, 0.5766, 0.6445], ["O", 0.4031, 0.4157, 0.7988], ["O", 0.3757, 0.3792, 0.3612], ["O", 0.8793, 0.8767, 0.9899], ["La", 0.0928, 0.1054, 0.9217], ["O", 0.4698, 0.8532, 0.5456], ["O", 0.7851, 0.4731, 0.963], ["O", 0.3992, 0.1301, 0.7136], ["O", 0.001, 0.019, 0.3927], ["Ba", 0.3796, 0.3846, 0.9179], ["O", 0.3831, 0.8789, 0.6349], ["Ba", 0.5186, 0.7477, 0.8621], ["O", 0.942, 0.6287, 0.8823], ["O", 0.2721, 0.9837, 0.9627], ["Ba", 0.347, 0.0858, 0.8511], ["O", 0.2899, 0.3181, 0.4657], ["O", 0.8681, 0.8773, 0.3585], ["O", 0.065, 0.3631, 0.7346], ["O", 0.9901, 0.2817, 0.4745], ["O", 0.5412, 0.2114, 0.8701], ["Ba", 0.6116, 0.8592, 0.611], ["O", 0.8966, 0.1073, 0.9026], ["O", 0.6579, 0.3935, 0.6174], ["Ba", 0.8657, 0.8458, 0.9168], ["O", 0.9356, 0.1631, 0.5678], ["Ba", 0.6027, 0.3832, 0.8264], ["Ba", 0.993, 0.5102, 0.4976], ["O", 0.2061, 0.8471, 0.7129], ["Ba", 0.2654, 0.0512, 0.6675], ["Ba", 0.6505, 0.0707, 0.705], ["Ba", 0.0054, 0.2519, 0.4102], ["O", 0.2534, 0.7187, 0.3885], ["O", 0.5886, 0.8573, 0.4532], ["Ba", 0.8015, 0.2512, 0.5137], ["O", 0.7948, 0.6021, 0.7054], ["O", 0.186, 0.5113, 0.6], ["Ba", 0.9912, 0.2185, 0.78], ["Ba", 0.1754, 0.756, 0.8521], ["O", 0.9817, 0.3685, 0.6386], ["O", 0.6646, 0.9094, 0.8833], ["O", 0.0498, 0.6, 0.6714], ["O", 0.9463, 0.4601, 0.562], ["O", 0.7192, 0.0214, 0.9646], ["O", 0.3574, 0.8735, 0.8946], ["Ba", 0.4199, 0.6376, 0.7782], ["O", 0.7546, 0.2871, 0.6919], ["O", 0.4998, 0.7908, 0.7284], ["O", 0.2106, 0.1638, 0.7942], ["O", 0.0381, 0.7272, 0.9648], ["Ba", 0.935, 0.9522, 0.5452], ["O", 0.2183, 0.2298, 0.3858], ["Ba", 0.2278, 0.4426, 0.6635], ["La", 0.9161, 0.4207, 0.696], ["Ba", 0.7984, 0.2113, 0.6252], ["Ba", 0.3522, 0.6697, 0.5868], ["O", 0.7184, 0.7375, 0.3893], ["O", 0.1211, 0.6675, 0.4624], ["La", 0.5083, 0.7524, 0.4099], ["Ba", 0.3315, 0.0416, 0.5708], ["O", 0.122, 0.1251, 0.9907], ["O", 0.224, 0.2324, 0.8905], ["O", 0.5524, 0.0046, 0.386], ["Ba", 0.7605, 0.2417, 0.9444], ["La", 0.0946, 0.3022, 0.5833], ["La", 0.1666, 0.164, 0.4929], ["O", 0.623, 0.6308, 0.9871], ["O", 0.4843, 0.5163, 0.5477], ["O", 0.6764, 0.612, 0.8154], ["O", 0.2522, 0.2158, 0.6207], ["O", 0.3872, 0.8728, 0.358], ["O", 0.8115, 0.7083, 0.6068], ["O", 0.0775, 0.5981, 0.806], ["O", 0.0416, 0.5149, 0.3879], ["O", 0.3155, 0.0354, 0.468], ["Ba", 0.6682, 0.4337, 0.4343], ["O", 0.3589, 0.8273, 0.8128], ["Ba", 0.6144, 0.4836, 0.6751], ["La", 0.25, 0.7851, 0.9379], ["O", 0.2471, 0.2625, 0.5398], ["Ba", 0.3069, 0.3124, 0.7477], ["Ba", 0.0293, 0.7421, 0.4099], ["O", 0.1552, 0.9738, 0.5291], ["Ba", 0.8883, 0.8201, 0.6747], ["O", 0.7444, 0.2254, 0.392], ["Ba", 0.2749, 0.8257, 0.4903], ["Ba", 0.413, 0.1643, 0.4235], ["Ba", 0.5613, 0.0254, 0.503], ["Ba", 0.7533, 0.9958, 0.4243], ["O", 0.307, 0.5624, 0.7216], ["O", 0.5258, 0.5413, 0.3852], ["O", 0.3719, 0.3794, 0.989], ["Ba", 0.7108, 0.7415, 0.7528], ["O", 0.9888, 0.2801, 0.9615], ["O", 0.8769, 0.3785, 0.3594], ["La", 0.3671, 0.7405, 0.6856], ["O", 0.5231, 0.2311, 0.9613], ["La", 0.9864, 0.5731, 0.6142], ["La", 0.8848, 0.5568, 0.8306], ["Ba", 0.2706, 0.5067, 0.426], ["Ba", 0.7184, 0.5285, 0.5693], ["Ba", 0.3216, 0.9648, 0.7595], ["O", 0.313, 0.5686, 0.8756], ["O", 0.5742, 0.2617, 0.4701], ["Ba", 0.7417, 0.094, 0.8564], ["O", 0.7296, 0.9914, 0.6474], ["O", 0.8096, 0.9159, 0.7265], ["Ba", 0.5094, 0.9995, 0.9339], ["O", 0.0975, 0.9019, 0.9056], ["O", 0.5122, 0.1999, 0.5489], ["O", 0.2353, 0.5428, 0.9609], ["O", 0.7988, 0.0259, 0.4971], ["O", 0.7594, 0.5154, 0.491], ["Ba", 0.213, 0.4147, 0.8361], ["La", 0.4348, 0.3488, 0.5097], ["Ba", 0.5939, 0.6865, 0.5009], ["O", 0.4541, 0.7865, 0.965], ["O", 0.4617, 0.6144, 0.4536], ["O", 0.8592, 0.3465, 0.8214], ["Ba", 0.003, 0.514, 0.9377]]}, "structure_after_r2scan": {"lattice_angstrom": [[10.88, 0.0, 0.0], [0.0, 10.88, 0.0], [0.0, 0.0, 38.87]], "sites_fractional": [["Si", 0.9723, 0.9823, 0.3526], ["Si", 0.2642, 0.2736, 0.3477], ["Si", 0.9797, 0.4795, 0.3494], ["Si", 0.2713, 0.7687, 0.3495], ["Si", 0.4866, 0.978, 0.3484], ["Si", 0.7656, 0.2672, 0.3514], ["Si", 0.4756, 0.4805, 0.3497], ["Si", 0.7589, 0.7694, 0.35], ["Si", 0.1214, 0.3771, 0.3134], ["Si", 0.3755, 0.1263, 0.316], ["Si", 0.1209, 0.8773, 0.3177], ["Si", 0.3734, 0.6249, 0.3144], ["Si", 0.6214, 0.373, 0.3166], ["Si", 0.8733, 0.1263, 0.3162], ["Si", 0.6232, 0.8729, 0.3129], ["Si", 0.8721, 0.6267, 0.3165], ["Si", 0.9988, 0.2474, 0.2797], ["Si", 0.2482, 0.0003, 0.2811], ["Si", 0.0002, 0.7498, 0.281], ["Si", 0.2484, 0.5013, 0.2793], ["Si", 0.5006, 0.2484, 0.2802], ["Si", 0.7504, 0.0012, 0.2799], ["Si", 0.499, 0.747, 0.279], ["Si", 0.7479, 0.4994, 0.281], ["Si", 0.125, 0.125, 0.2449], ["Si", 0.375, 0.375, 0.2449], ["Si", 0.125, 0.625, 0.2449], ["Si", 0.375, 0.875, 0.2449], ["Si", 0.625, 0.125, 0.2449], ["Si", 0.875, 0.375, 0.2449], ["Si", 0.625, 0.625, 0.2449], ["Si", 0.875, 0.875, 0.2449], ["Si", 0.0, 0.0, 0.2099], ["Si", 0.25, 0.25, 0.2099], ["Si", 0.0, 0.5, 0.2099], ["Si", 0.25, 0.75, 0.2099], ["Si", 0.5, 0.0, 0.2099], ["Si", 0.75, 0.25, 0.2099], ["Si", 0.5, 0.5, 0.2099], ["Si", 0.75, 0.75, 0.2099], ["Si", 0.125, 0.375, 0.1749], ["Si", 0.375, 0.125, 0.1749], ["Si", 0.125, 0.875, 0.1749], ["Si", 0.375, 0.625, 0.1749], ["Si", 0.625, 0.375, 0.1749], ["Si", 0.875, 0.125, 0.1749], ["Si", 0.625, 0.875, 0.1749], ["Si", 0.875, 0.625, 0.1749], ["Si", 0.0, 0.25, 0.1399], ["Si", 0.25, 0.0, 0.1399], ["Si", 0.0, 0.75, 0.1399], ["Si", 0.25, 0.5, 0.1399], ["Si", 0.5, 0.25, 0.1399], ["Si", 0.75, 0.0, 0.1399], ["Si", 0.5, 0.75, 0.1399], ["Si", 0.75, 0.5, 0.1399], ["Si", 0.125, 0.125, 0.105], ["Si", 0.375, 0.375, 0.105], ["Si", 0.125, 0.625, 0.105], ["Si", 0.375, 0.875, 0.105], ["Si", 0.625, 0.125, 0.105], ["Si", 0.875, 0.375, 0.105], ["Si", 0.625, 0.625, 0.105], ["Si", 0.875, 0.875, 0.105], ["Si", 0.0004, 0.0011, 0.0699], ["Si", 0.2485, 0.2537, 0.0698], ["Si", 0.999, 0.5012, 0.0691], ["Si", 0.2511, 0.7493, 0.0697], ["Si", 0.5, 0.0007, 0.0696], ["Si", 0.7476, 0.2526, 0.0691], ["Si", 0.5002, 0.4989, 0.0702], ["Si", 0.75, 0.7496, 0.0706], ["Si", 0.1286, 0.3833, 0.0333], ["Si", 0.3769, 0.1303, 0.0352], ["Si", 0.1288, 0.8762, 0.0348], ["Si", 0.3774, 0.6243, 0.0352], ["Si", 0.624, 0.3791, 0.0332], ["Si", 0.8745, 0.1283, 0.0347], ["Si", 0.6249, 0.8731, 0.0356], ["Si", 0.8723, 0.6259, 0.0345], ["Si", 0.022, 0.2355, 0.0011], ["Si", 0.2327, 0.027, 0.0014], ["Si", 0.9823, 0.7701, 0.0014], ["Si", 0.2747, 0.4896, 0.9973], ["Si", 0.4768, 0.2732, 0.9991], ["Si", 0.7709, 0.9764, 0.0021], ["Si", 0.5182, 0.731, 0.0007], ["Si", 0.7267, 0.527, 0.998], ["Ba", 0.0645, 0.6314, 0.732], ["Ba", 0.3996, 0.328, 0.5954], ["O", 0.3874, 0.5507, 0.6418], ["O", 0.391, 0.389, 0.7891], ["O", 0.3676, 0.3783, 0.3601], ["O", 0.879, 0.876, 0.9911], ["La", 0.0877, 0.1056, 0.9221], ["O", 0.4437, 0.8359, 0.5437], ["O", 0.7819, 0.4732, 0.9628], ["O", 0.3759, 0.1007, 0.7109], ["O", 0.9999, 0.0164, 0.3924], ["Ba", 0.3875, 0.3585, 0.9131], ["O", 0.3534, 0.8512, 0.6316], ["Ba", 0.5271, 0.7335, 0.8598], ["O", 0.9827, 0.5704, 0.8764], ["O", 0.275, 0.9913, 0.9626], ["Ba", 0.3375, 0.0284, 0.8554], ["O", 0.2555, 0.3022, 0.4635], ["O", 0.8632, 0.877, 0.3583], ["O", 0.0321, 0.3506, 0.7253], ["O", 0.958, 0.2653, 0.4727], ["O", 0.5381, 0.2107, 0.8733], ["Ba", 0.5783, 0.8379, 0.6042], ["O", 0.8881, 0.1043, 0.9036], ["O", 0.6152, 0.3632, 0.6182], ["Ba", 0.8585, 0.8648, 0.9185], ["O", 0.9001, 0.1354, 0.5672], ["Ba", 0.5676, 0.3911, 0.8276], ["Ba", 0.9651, 0.4932, 0.4949], ["O", 0.1901, 0.8236, 0.7105], ["Ba", 0.2392, 0.0218, 0.6645], ["Ba", 0.6212, 0.0423, 0.7042], ["Ba", 0.9977, 0.2499, 0.4086], ["O", 0.2426, 0.717, 0.3878], ["O", 0.5767, 0.8459, 0.4521], ["Ba", 0.7741, 0.2336, 0.5127], ["O", 0.7363, 0.5741, 0.7006], ["O", 0.1505, 0.4935, 0.596], ["Ba", 0.9575, 0.1976, 0.7694], ["Ba", 0.1824, 0.6996, 0.8556], ["O", 0.9415, 0.3527, 0.633], ["O", 0.661, 0.9088, 0.8826], ["O", 0.9999, 0.5869, 0.6664], ["O", 0.9126, 0.4308, 0.5581], ["O", 0.7213, 0.0174, 0.9648], ["O", 0.3589, 0.8434, 0.8964], ["Ba", 0.3492, 0.6147, 0.7782], ["O", 0.7256, 0.2549, 0.6903], ["O", 0.4622, 0.766, 0.7323], ["O", 0.173, 0.1639, 0.7879], ["O", 0.0298, 0.7239, 0.9642], ["Ba", 0.9022, 0.9247, 0.5424], ["O", 0.2091, 0.2266, 0.3836], ["Ba", 0.1838, 0.4234, 0.6598], ["La", 0.8743, 0.4049, 0.6893], ["Ba", 0.7589, 0.1822, 0.6233], ["Ba", 0.3201, 0.6497, 0.5851], ["O", 0.7127, 0.7348, 0.3883], ["O", 0.0928, 0.6563, 0.4616], ["La", 0.4973, 0.7455, 0.4087], ["Ba", 0.299, 0.0211, 0.5666], ["O", 0.1212, 0.1247, 0.9916], ["O", 0.2219, 0.2121, 0.8883], ["O", 0.5437, 0.0042, 0.3859], ["Ba", 0.7543, 0.2423, 0.9452], ["La", 0.0564, 0.2756, 0.5808], ["La", 0.1354, 0.143, 0.4903], ["O", 0.6234, 0.6318, 0.9876], ["O", 0.4505, 0.4966, 0.5451], ["O", 0.6915, 0.5962, 0.8181], ["O", 0.2151, 0.1945, 0.6195], ["O", 0.3797, 0.8726, 0.358], ["O", 0.7789, 0.6911, 0.596], ["O", 0.0919, 0.5752, 0.8004], ["O", 0.0342, 0.5105, 0.3871], ["O", 0.2993, 0.0235, 0.4702], ["Ba", 0.6558, 0.409, 0.4328], ["O", 0.3479, 0.826, 0.8162], ["Ba", 0.5607, 0.4358, 0.6767], ["La", 0.244, 0.7889, 0.9421], ["O", 0.2139, 0.2378, 0.5378], ["Ba", 0.2772, 0.2921, 0.7408], ["Ba", 0.0144, 0.7364, 0.4075], ["O", 0.122, 0.9515, 0.527], ["Ba", 0.8306, 0.7821, 0.6711], ["O", 0.7398, 0.2215, 0.3905], ["Ba", 0.2517, 0.8037, 0.4873], ["Ba", 0.3883, 0.1468, 0.4223], ["Ba", 0.5356, 0.008, 0.5003], ["Ba", 0.7425, 0.9907, 0.4241], ["O", 0.2719, 0.5434, 0.7164], ["O", 0.5193, 0.5311, 0.3868], ["O", 0.3721, 0.3771, 0.9876], ["Ba", 0.6728, 0.707, 0.7533], ["O", 0.9841, 0.2759, 0.9623], ["O", 0.8706, 0.3771, 0.3582], ["La", 0.3495, 0.7153, 0.6843], ["O", 0.5221, 0.2218, 0.9622], ["La", 0.9521, 0.5558, 0.6074], ["La", 0.8931, 0.5218, 0.8265], ["Ba", 0.2541, 0.4981, 0.4235], ["Ba", 0.6801, 0.4938, 0.5676], ["Ba", 0.3009, 0.9438, 0.7579], ["O", 0.3562, 0.5218, 0.8631], ["O", 0.5469, 0.2439, 0.4676], ["Ba", 0.7362, 0.1046, 0.8554], ["O", 0.6886, 0.9636, 0.6457], ["O", 0.7773, 0.8793, 0.7262], ["Ba", 0.513, 0.9904, 0.9348], ["O", 0.0974, 0.9021, 0.9067], ["O", 0.4829, 0.1816, 0.5469], ["O", 0.2357, 0.5454, 0.9603], ["O", 0.7759, 0.0101, 0.4947], ["O", 0.7292, 0.4938, 0.4908], ["Ba", 0.2036, 0.3582, 0.8313], ["La", 0.4032, 0.3251, 0.5075], ["Ba", 0.5673, 0.6693, 0.4997], ["O", 0.4514, 0.7888, 0.9677], ["O", 0.4227, 0.6235, 0.4533], ["O", 0.8453, 0.3178, 0.8168], ["Ba", 0.0031, 0.5058, 0.9391]]}, "definitions": "The barrier for holes is the channel's valence edge less the insulator's, and that for electrons is the insulator's conduction edge less the channel's. By our own rule, the glass's valence edge passes over one filled level for every 20 anions, which in oxides usually puts it 0.2 to 0.7 eV under the highest, and with nitrogen can put it further. Its conduction edge passes over up to as many empty levels that are spread over fewer than ten atoms.", "run_times": ["r²SCAN and HSE06 on the channel's crystal in our DFT code (8 atoms): 26 s on 16 vCPUs (Intel Xeon).", "melt, quench and vibrations of the glass with PET-MAD, 6 runs (84 atoms): 1,101 to 1,841 s each on 4 vCPUs (AMD EPYC).", "r²SCAN relaxation of the glass in our DFT code, 6 runs (84 atoms): 346 to 811 s each on 16 vCPUs (AMD EPYC, Intel Xeon).", "levels of the glass in our DFT code, once with HSE06 and twice with dielectric-dependent PBE0, 6 runs (84 atoms): 245 to 793 s each on 16 vCPUs (AMD EPYC, Intel Xeon).", "melt and quench of the insulator on the channel with PET-MAD, 10 runs (209 atoms): 511 to 1,173 s each on 16 vCPUs (AMD EPYC, Intel Xeon).", "r²SCAN relaxation of the stack in our DFT code, 10 runs (209 atoms): 166 to 552 s each on 16 vCPUs (AMD EPYC, Intel Xeon)."]}